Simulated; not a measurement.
{"material": "amorphous SiO₂/largely crystalline HfO₂ with an oxide layer of 50% In and 50% La, at 10.9×10¹⁴ cations/cm²", "family": "thinner and thicker dipole layers between amorphous silica and largely crystalline hafnia", "design": {"dopant": "In", "codopant": "La", "share": 50, "cations": 12}, "added_cations_1e14_per_cm2": {"In": 5.44, "La": 5.44}, "method": "Learned potentials made this structure. NEP89 quenched the two films, and PET-MAD relaxed them, and then, with every mass set to 25 u, melted the middle of the stack at 5000 K, held it at 3200 K for 4.5 ps, cooled it to 1400 K in 9 ps and then to 100 K, and relaxed it. r²SCAN at 500 eV (PAW, Γ point, dipole correction) then relaxed it for up to 12 steps, towards 0.12 eV/Å. Atoms tagged 0 stayed where the potentials put them, and those tagged 2 moved as one body. The undoped stacks' and crystalline oxides' values were calculated beforehand in the DFT code, with the same PAW files. A threshold shift is the vacuum step of a blank, which is the same stack with a layer of HfO₂, less this stack's. The blank's layer has as many cations as this one. What HSE06 adds to the blank is taken from a blank with eight. No cell was tested for whether bonds still join the silica to the hafnia.", "check_against_measurements": "At this dose the method failed its check. With La, Al and Y, mean shifts from the blank were 0.37 V off, where predicting no shift gives 0.29, though the three came out in the measured order. From the stack with no layer, which wasn't the check's zero, they were 0.20 V off. The measured values were interpolated or scaled from other doses, and the other elements and quantities are unchecked at this one. No measured shift was compared for In. Measured with La alone, in other stacks: −55 mV for each 10¹⁴/cm² (Suarez-Segovia et al., IEEE Electron Device Letters), and −0.35 V from a cap of unknown dose (Sato et al., VLSI Symposium 2008).", "limits": "There is no silicon channel, gate metal or fixed charge, and the layer was put at the interface by hand. The potentials have no explicit long-range electrostatics. PET-MAD's energies favour large dipoles more than r²SCAN's do, so it probably exaggerates differences between layers. The slab's free faces can set its gap. The melt's height is fixed by an assumed volume for each oxide, which the added thickness mostly repeats.", "note": "This is one small glass. Its step scatters from glass to glass by 0.6 to 1.2 V, depending on the layer, so only the mean of many is a prediction. A state's shares are as the DFT code divides it among the atoms, and another division would give other shares.", "zero_of_the_shifts": "The blank only adds HfO₂ to HfO₂, which should shift nothing, yet its vacuum step lies 0.41 ± 0.05 V from that of the stack with no layer, for an unknown cause. So the zero of these shifts is unsure by about that much, and those from the blank were mostly more negative than the measured ones.", "threshold_shift_of_all_cells_V": {"mean": -0.712, "standard_error": 0.066, "cells": 126, "mean_from_the_stack_with_no_layer": -0.309}, "r2SCAN": {"vacuum_step_hafnia_less_silica_eV": 0.179, "slab_gap_eV": 2.383, "highest_filled_state_shares": {"Si": 0.0, "O": 0.93, "Hf": 0.01, "In": 0.0, "La": 0.06}, "lowest_empty_state_shares": {"Si": 0.06, "O": 0.56, "Hf": 0.0, "In": 0.37, "La": 0.01}, "threshold_shift_V": -1.762, "largest_force_left_eV_per_angstrom": 0.675, "dopants": {"In": {"effective_coordination_number": 4.28, "oxygen_bond_angstrom": 2.101, "share_of_its_oxygens_on_Si": 0.62, "share_of_its_oxygens_on_Hf": 0.24}, "La": {"effective_coordination_number": 5.65, "oxygen_bond_angstrom": 2.445, "share_of_its_oxygens_on_Si": 0.36, "share_of_its_oxygens_on_Hf": 0.64}}, "Si_O_Si_bridges": 38, "oxygens_on_one_Si": 19, "O_O_bonds": 0}, "structure_from_the_learned_potentials": {"cell_angstrom": [10.5, 10.5, 31.0], "elements": "Si Si O O O O O Si O O Si O O O Si O O O Si O O Si Si O O O O Si O O O O Si O Si O Si O Si O O O O O Si O Si Si Si O O Si Si O O O O O O Si O O O O O Si O Si Si O Si O O O O Hf O Hf Hf Hf O O O O O O Hf Hf Hf O O O Hf Hf Hf O O O O O Hf O O O O Hf Hf O O Hf O Hf O O O Hf Hf O O O Hf Hf O O Hf O Hf Hf O Hf O Hf O O O O O O O O O O O O O O O O O O In La O La In O In In O O O La O O In O La In O La La O O O", "tags": "000111010100000011001001000110110001111011011111100000000101101100010110222122122112112112122112112122221111222212121212121111222122111111112222111111111111111111111111111111", "positions_angstrom": [[7.484, 8.54, 6.352], [7.099, 0.85, 6.34], [1.597, 6.34, 6.009], [7.088, 2.157, 11.702], [5.397, 6.264, 12.209], [8.646, 10.418, 11.581], [4.735, 9.194, 9.018], [1.58, 7.837, 11.279], [6.748, 2.186, 5.474], [0.61, 0.658, 10.939], [2.865, 2.581, 6.476], [6.34, 3.605, 7.584], [8.898, 7.745, 6.398], [1.711, 3.65, 6.04], [1.023, 4.974, 6.651], [5.766, 0.5, 7.24], [7.222, 7.918, 13.123], [7.437, 3.791, 16.345], [5.43, 6.338, 6.115], [4.28, 2.982, 5.836], [9.994, 2.869, 11.694], [6.027, 9.98, 8.49], [9.657, 0.68, 8.17], [9.038, 2.64, 14.569], [5.428, 6.012, 7.73], [2.886, 7.628, 7.966], [1.308, 4.886, 8.253], [6.71, 6.334, 13.138], [1.326, 6.396, 10.515], [9.919, 5.189, 6.459], [6.639, 0.228, 9.83], [2.378, 5.216, 17.789], [6.574, 5.019, 8.367], [10.076, 2.051, 8.965], [5.82, 3.424, 6.043], [1.658, 3.047, 10.232], [7.188, 0.567, 11.32], [2.859, 9.992, 14.839], [6.692, 9.281, 13.801], [6.456, 7.503, 5.685], [5.008, 1.094, 15.245], [9.697, 4.836, 9.932], [7.07, 8.876, 7.9], [2.041, 7.571, 12.748], [8.811, 2.928, 16.112], [6.586, 4.66, 9.952], [0.311, 2.18, 10.452], [4.372, 10.076, 15.439], [9.987, 9.978, 10.788], [3.097, 2.569, 8.076], [2.08, 8.963, 5.88], [1.762, 10.338, 6.71], [2.645, 7.499, 6.361], [8.332, 1.097, 7.36], [2.472, 10.2, 8.154], [7.482, 9.965, 5.54], [10.321, 6.966, 8.41], [2.56, 8.731, 10.357], [4.007, 6.961, 5.672], [0.307, 5.816, 9.447], [1.485, 1.692, 14.373], [2.395, 1.121, 5.956], [9.535, 9.962, 9.225], [3.633, 4.706, 9.624], [0.201, 0.15, 7.04], [9.241, 6.435, 7.288], [7.943, 5.784, 7.98], [1.418, 0.254, 15.148], [3.154, 8.936, 8.888], [0.088, 8.581, 11.295], [2.541, 3.734, 9.087], [5.884, 4.93, 5.387], [5.53, 4.155, 23.596], [5.532, 7.655, 23.589], [8.057, 0.662, 23.79], [0.284, 7.67, 21.466], [8.055, 7.66, 23.787], [4.273, 0.655, 25.173], [5.567, 8.458, 18.368], [9.523, 4.157, 25.185], [2.803, 7.652, 23.78], [0.159, 9.751, 14.903], [4.332, 1.955, 21.221], [0.283, 0.668, 23.592], [1.272, 7.528, 19.702], [1.487, 5.937, 21.964], [4.275, 4.153, 25.179], [9.739, 2.617, 18.77], [0.398, 0.404, 21.404], [5.563, 2.407, 25.553], [4.406, 3.927, 16.494], [0.279, 4.155, 23.602], [9.523, 7.658, 25.174], [7.44, 5.868, 16.37], [0.134, 4.422, 21.431], [3.124, 2.401, 25.608], [0.835, 4.942, 19.715], [9.376, 6.14, 21.298], [0.315, 9.41, 25.536], [1.127, 2.451, 21.694], [1.692, 9.406, 24.069], [0.281, 7.654, 23.592], [2.807, 0.658, 23.783], [3.124, 9.403, 25.594], [4.248, 6.273, 21.129], [5.928, 0.721, 21.326], [5.174, 4.059, 21.427], [6.212, 4.183, 19.731], [8.374, 5.913, 25.607], [9.527, 0.659, 25.177], [5.534, 0.665, 23.594], [1.688, 2.405, 24.082], [4.386, 9.597, 16.994], [5.563, 9.406, 25.541], [1.885, 0.316, 20.089], [6.939, 5.908, 24.079], [2.713, 2.171, 20.003], [8.055, 4.158, 23.799], [3.686, 1.872, 18.313], [3.125, 5.908, 25.605], [5.624, 7.708, 21.434], [6.942, 9.41, 24.077], [3.387, 4.086, 20.354], [1.615, 7.438, 16.306], [7.751, 5.505, 20.138], [6.67, 2.5, 21.997], [4.272, 7.652, 25.169], [1.687, 5.902, 24.081], [8.376, 9.409, 25.605], [2.725, 5.963, 19.74], [0.314, 5.91, 25.553], [6.939, 2.409, 24.084], [6.834, 0.834, 19.606], [9.026, 3.75, 20.276], [6.818, 7.39, 19.829], [9.571, 9.242, 21.056], [6.647, 5.766, 21.927], [1.45, 9.284, 22.046], [5.928, 6.834, 17.185], [7.273, 9.345, 17.698], [8.376, 2.408, 25.613], [5.563, 5.907, 25.545], [0.315, 2.405, 25.556], [2.804, 4.154, 23.796], [1.478, 0.651, 16.72], [9.66, 1.002, 19.893], [8.671, 1.608, 17.127], [6.728, 9.436, 22.018], [6.255, 10.414, 12.559], [7.949, 5.385, 12.658], [0.297, 3.235, 13.685], [3.804, 6.211, 16.276], [10.022, 9.126, 17.979], [5.748, 2.554, 17.762], [4.835, 4.618, 11.25], [1.121, 4.841, 14.591], [8.242, 4.029, 11.194], [5.484, 1.858, 13.396], [5.262, 9.028, 14.546], [4.314, 3.101, 12.452], [3.724, 7.36, 18.495], [0.455, 7.23, 14.355], [9.077, 6.8, 15.829], [4.908, 9.196, 20.202], [8.97, 9.82, 16.329], [7.736, 10.025, 14.722], [0.126, 6.24, 17.708], [8.438, 9.823, 19.374], [6.332, 5.96, 14.668], [2.239, 3.036, 16.64], [2.017, 9.346, 18.187], [10.025, 3.708, 16.915], [8.358, 5.7, 18.256], [1.143, 2.578, 18.732]]}, "structure_after_r2SCAN": {"cell_angstrom": [10.5, 10.5, 31.0], "elements": "Si Si O O O O O Si O O Si O O O Si O O O Si O O Si Si O O O O Si O O O O Si O Si O Si O Si O O O O O Si O Si Si Si O O Si Si O O O O O O Si O O O O O Si O Si Si O Si O O O O Hf O Hf Hf Hf O O O O O O Hf Hf Hf O O O Hf Hf Hf O O O O O Hf O O O O Hf Hf O O Hf O Hf O O O Hf Hf O O O Hf Hf O O Hf O Hf Hf O Hf O Hf O O O O O O O O O O O O O O O O O O In La O La In O In In O O O La O O In O La In O La La O O O", "tags": "000111010100000011001001000110110001111011011111100000000101101100010110222122122112112112122112112122221111222212121212121111222122111111112222111111111111111111111111111111", "positions_angstrom": [[7.484, 8.54, 6.352], [7.099, 0.85, 6.34], [1.597, 6.34, 6.009], [7.195, 2.264, 11.57], [5.535, 6.48, 11.697], [8.566, 10.408, 11.55], [4.735, 9.194, 9.018], [1.565, 7.831, 11.285], [6.748, 2.186, 5.474], [0.543, 0.662, 10.964], [2.865, 2.581, 6.476], [6.34, 3.605, 7.584], [8.898, 7.745, 6.398], [1.711, 3.65, 6.04], [1.023, 4.974, 6.651], [5.766, 0.5, 7.24], [7.089, 8.152, 12.987], [6.653, 3.959, 15.931], [5.43, 6.338, 6.115], [4.28, 2.982, 5.836], [9.873, 2.893, 11.623], [6.027, 9.98, 8.49], [9.657, 0.68, 8.17], [8.177, 2.59, 14.373], [5.428, 6.012, 7.73], [2.886, 7.628, 7.966], [1.308, 4.886, 8.253], [6.685, 6.55, 12.804], [1.337, 6.4, 10.495], [9.919, 5.189, 6.459], [6.655, 0.295, 9.75], [1.623, 5.228, 17.571], [6.574, 5.019, 8.367], [10.076, 2.051, 8.965], [5.82, 3.424, 6.043], [1.636, 3.012, 10.243], [7.162, 0.682, 11.237], [2.532, 10.187, 14.407], [6.374, 9.476, 13.581], [6.456, 7.503, 5.685], [4.74, 1.181, 15.169], [9.723, 4.815, 9.864], [7.07, 8.876, 7.9], [1.877, 7.487, 12.787], [8.021, 3.068, 15.941], [6.568, 4.632, 9.92], [0.265, 2.184, 10.468], [3.991, 10.21, 15.138], [9.927, 9.984, 10.792], [3.097, 2.569, 8.076], [2.08, 8.963, 5.88], [1.762, 10.338, 6.71], [2.645, 7.499, 6.361], [8.332, 1.097, 7.36], [2.472, 10.2, 8.154], [7.482, 9.965, 5.54], [10.321, 6.966, 8.41], [2.561, 8.71, 10.365], [4.007, 6.961, 5.672], [0.327, 5.817, 9.428], [0.851, 1.667, 14.188], [2.395, 1.121, 5.956], [9.521, 9.958, 9.214], [3.639, 4.631, 9.695], [0.201, 0.15, 7.04], [9.241, 6.435, 7.288], [7.943, 5.784, 7.98], [1.004, 0.166, 14.831], [3.154, 8.936, 8.888], [0.058, 8.577, 11.27], [2.538, 3.699, 9.121], [5.884, 4.93, 5.387], [4.714, 4.118, 23.3], [4.716, 7.619, 23.293], [7.241, 0.625, 23.494], [-0.531, 7.704, 21.162], [7.238, 7.623, 23.491], [3.457, 0.618, 24.877], [4.926, 8.496, 18.069], [8.707, 4.121, 24.889], [1.987, 7.615, 23.484], [-0.213, 9.637, 14.502], [3.548, 1.911, 20.961], [-0.534, 0.631, 23.295], [0.48, 7.393, 19.396], [0.642, 5.904, 21.613], [3.458, 4.116, 24.882], [9.163, 2.899, 18.555], [-0.346, 0.439, 21.119], [4.747, 2.37, 25.257], [3.727, 4.014, 16.277], [-0.537, 4.119, 23.306], [8.707, 7.622, 24.878], [6.788, 6.042, 16.066], [-0.766, 4.431, 21.219], [2.308, 2.364, 25.311], [-0.079, 4.605, 19.372], [8.566, 6.196, 20.969], [-0.501, 9.373, 25.24], [0.344, 2.472, 21.419], [0.875, 9.369, 23.772], [-0.535, 7.617, 23.295], [1.991, 0.622, 23.486], [2.308, 9.366, 25.298], [3.358, 6.443, 20.884], [5.122, 0.624, 20.991], [4.464, 3.91, 21.169], [5.438, 4.161, 19.444], [7.557, 5.877, 25.31], [8.71, 0.622, 24.88], [4.718, 0.629, 23.298], [0.871, 2.369, 23.785], [3.824, 9.598, 16.648], [4.746, 9.37, 25.244], [1.177, 0.351, 19.864], [6.123, 5.871, 23.782], [1.961, 2.211, 19.713], [7.238, 4.122, 23.503], [3.063, 1.879, 18.103], [2.308, 5.871, 25.308], [4.835, 7.694, 21.129], [6.126, 9.373, 23.781], [2.661, 4.102, 20.14], [0.909, 7.433, 15.996], [6.955, 5.49, 19.84], [5.876, 2.429, 21.693], [3.456, 7.616, 24.872], [0.871, 5.866, 23.785], [7.56, 9.372, 25.309], [1.987, 5.941, 19.517], [-0.503, 5.873, 25.256], [6.123, 2.372, 23.787], [6.078, 0.825, 19.296], [8.142, 3.757, 20.135], [5.981, 7.312, 19.489], [8.836, 9.308, 20.652], [5.828, 5.734, 21.618], [0.657, 9.259, 21.748], [5.224, 6.932, 16.744], [6.715, 9.249, 17.424], [7.559, 2.371, 25.316], [4.747, 5.87, 25.249], [-0.501, 2.368, 25.259], [1.987, 4.118, 23.5], [1.086, 0.476, 16.406], [8.978, 1.226, 19.646], [7.824, 1.945, 17.12], [5.94, 9.397, 21.73], [6.108, 10.618, 12.383], [8.101, 5.74, 12.447], [-0.362, 3.189, 13.687], [3.028, 6.237, 16.055], [9.492, 9.238, 17.755], [5.14, 2.567, 17.561], [4.86, 4.645, 11.323], [0.425, 4.88, 14.402], [8.208, 4.15, 11.102], [5.975, 2.109, 13.689], [4.932, 9.184, 14.244], [4.677, 3.28, 12.743], [3.051, 7.355, 18.239], [-0.126, 7.164, 13.959], [8.399, 7.212, 15.652], [4.18, 9.266, 19.877], [8.504, 9.381, 15.989], [7.344, 10.232, 14.596], [-0.542, 6.298, 17.456], [7.83, 10.105, 18.955], [6.107, 6.006, 14.199], [1.716, 2.959, 16.372], [1.467, 9.371, 18.03], [9.316, 3.843, 16.532], [7.645, 5.628, 17.941], [0.505, 2.462, 18.289]]}, "run_times": ["melt and quench of 2 cells with the learned potential PET-MAD, 64 runs (174 atoms): 2,218 to 4,965 s each on 4 vCPUs (AMD EPYC, Intel Xeon).", "r²SCAN relaxation, 128 runs (174 atoms): 149 to 1,180 s each on 16 vCPUs (AMD EPYC, Intel Xeon).", "HSE06 single point, 4 runs (174 atoms): 470 to 795 s each on 16 vCPUs (AMD EPYC, Intel Xeon)."]}